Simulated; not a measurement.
{"formula": "OsS2", "space_group": "Pa-3", "property": "relaxed structure and ground state", "method": {"name": "revPBE+D3", "program": "dft", "in_general": "The crystal is relaxed with density functional theory in a plane-wave PAW code, using revPBE+D3, with spin. That is revPBE, a GGA functional, with the D3(BJ) correction for dispersion forces. DFT starts from a learned potential's guess (PET-MAD or PET-OMat) where that lies near the starting structure, and from the starting structure too where the guess goes far. A few collinear magnetic orders are tried wherever a moment survives, and the relaxation keeps the starting symmetry unless such an order lowers it. All this is at 0 K, for perfectly ordered crystals, without zero-point energy, spin–orbit coupling or a Hubbard U."}, "structure": {"cell": {"a": 5.59}, "sites": [["Os", "4a", 0, 0, 0], ["S", "8c", 0.3843, 0.3843, 0.3843]], "relaxed_in": "revPBE+D3", "starting_structure": "a measured one from the Crystallography Open Database", "before_relaxation": {"space_group": "Pa-3", "cell": {"a": 5.619}, "sites": [["Os", "4a", 0, 0, 0], ["S", "8c", 0.3862, 0.3862, 0.3862]]}}, "values": {"volume_Å3_per_atom": 14.56, "density_g_per_cm3": 9.67, "formation_energy_eV_per_atom": -0.561, "band_gap_eV": 0.0, "magnetic_order": "none"}, "measured": ["Measured at an unlisted temperature: a = 5.619 Å (Stingl et al., Zeitschrift für Kristallographie, 1992; COD 9008419). The relaxed volume is 1.5% smaller. In the measured cell, the relaxed fractional coordinates put every atom within 0.02 Å of its measured place."], "notes_on_the_results": {"notes": ["Relaxed OsS₂: space group Pa-3, 12 atoms in the primitive cell, 14.56 Å³ per atom, 9.67 g/cm³", "Neighbours: Os has 6 S at 2.33 Å [OsS₆ octahedron, angles 86 to 94°]. S has 1 S at 2.24 Å and 3 Os at 2.33 Å. The shortest Os–Os distance is 3.95 Å.", "Formation energy: −0.561 eV per atom, from hcp Os (space group P6_3/mmc) and orthorhombic S₈ (space group Fddd).", "Magnetism: no moments. No lower state came from starting with parallel spins.", "Band gap (revPBE+D3): none, as the valence and conduction bands overlap, by at least 0.08 eV. The density of states at the Fermi level, averaged over about 0.1 eV, is 0.02 per eV per atom."]}, "run_times": {"this_calculation": ["revPBE+D3 single point, 5 runs (12 atoms): from 4 s (250 k-points, light settings) to 16 s (250 k-points, spin-polarised, light settings) on 4 vCPUs (Intel Xeon), summing to 45 s.", "revPBE+D3 relaxation, 2 runs (12 atoms): 9 s (250 k-points, 2 steps) and 14 s (5×5×5 k-mesh, 5 steps) on 4 vCPUs (Intel Xeon).", "revPBE+D3 single point with band energies, 2 runs (12 atoms, 250 k-points): 5 s (bands at 9 k-points) and 21 s (bands at 98 k-points) on 4 vCPUs (Intel Xeon).", "revPBE+D3 single point with band energies (12 atoms, 250 k-points, bands at 249 k-points): 4 s on 16 vCPUs (AMD EPYC).", "s-dftd3, D3 dispersion energies at several volumes (12 atoms): 2 s on 4 vCPUs (AMD EPYC).", "Together these used 7.5 vCPU-minutes."]}}